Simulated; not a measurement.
{"formula": "BOF", "space_group": "Cm", "property": "Pockels effect", "method": {"name": "r²SCAN perturbation theory for χ⁽²⁾, the Raman tensors and the Born charges, and r²SCAN+rVV10 finite displacements for the vibrations at Γ, in a clamped cell at 0 K and at low optical frequency", "program": "The DFT code, with our own scripts for combining those by Veithen, Gonze and Ghosez's formula", "known_error": "In our tests on ten bulk crystals with gaps over 1.5 eV in r²SCAN, a main entry was typically 16% from the measured one and 0.6 to 1.3 times it, but three or four times off against films of AlN and GaN, and other entries were rougher."}, "notes": ["r is in Voigt's notation, with x along a, y along b and z normal to both. Symmetry gives the entries that aren't listed, and all change sign in the inverted crystal.", "Each largest value is over all polarisations of the light and directions of the field. The field's sense, which isn't given, is the one that makes r positive, and its parts' signs follow that.", "A field E changes the refractive index n by −n³rE/2.", "The electrons' and the ions' parts are given for the six largest entries only.", "The remaining notes are on the crystal's structure and ground state.", "The gap in r²SCAN+rVV10 is typically 20 to 30% too narrow, by our tests."], "caution": "The crystal's structure or ground state is in some doubt; see the notes after the results.", "values": {"largest_r_pm_per_V": 1.9, "largest_n3r_pm_per_V": 6.31, "largest_n3r_over_the_permittivity_along_the_field_pm_per_V": 1.49, "of_the_largest_r": {"light_polarised": "at θ = 59° from z and φ = 55° from x", "field": "at θ = 88° from z and φ = −89° from x", "electrons_part_pm_per_V": 0.97, "ions_part_pm_per_V": 0.93, "clamped_permittivity_along_the_field": 4.26, "vibrations_that_give_most": [{"frequency_cm-1": 391, "part_pm_per_V": 0.49, "kinetic_energy": "59% on F, 25% on O and 16% on B"}, {"frequency_cm-1": 1234, "part_pm_per_V": 0.44, "kinetic_energy": "60% on B and 40% on O"}]}, "of_the_largest_n3r_over_the_permittivity": {"light_polarised": "at θ = 64° from z and φ = 64° from x", "field": "at θ = 81° from z and φ = 67° from x", "refractive_index": 1.508, "r_pm_per_V": 1.71, "electrons_part_pm_per_V": 0.92, "ions_part_pm_per_V": 0.79, "clamped_permittivity_along_the_field": 3.93, "vibrations_that_give_most": [{"frequency_cm-1": 391, "part_pm_per_V": 0.42, "kinetic_energy": "59% on F, 25% on O and 16% on B"}, {"frequency_cm-1": 1234, "part_pm_per_V": 0.38, "kinetic_energy": "60% on B and 40% on O"}]}, "r_pm_per_V": {"r42": 1.38, "r62": 1.3, "r31": -0.51, "r21": 0.49, "r23": 0.49, "r53": -0.44, "r13": -0.41, "r11": -0.35, "r51": -0.13, "r33": 0.01}, "electrons_parts_pm_per_V": {"r42": 0.73, "r62": 0.63, "r31": -0.38, "r21": 0.52, "r23": 0.62, "r53": -0.39}, "ions_parts_pm_per_V": {"r42": 0.65, "r62": 0.66, "r31": -0.13, "r21": -0.03, "r23": -0.13, "r53": -0.04}, "refractive_indices_for_light_polarised": {"at θ = 56° from z and φ = 180° from x": 1.354, "at θ = 34° from z and φ = 0° from x": 1.429, "along b": 1.558}}, "structure": {"cell": {"a": 7.909, "b": 2.399, "c": 3.489, "beta": 95.72}, "sites": [["B", "2a", 0, 0, 0], ["O", "2a", 0.435, 0, 0.8631], ["F", "2a", 0.1293, 0, 0.2742]], "relaxed_in": "r²SCAN+rVV10", "starting_structure": "a calculated one from the Alexandria database"}, "ground_state": {"method": "r²SCAN+rVV10", "program": "dft", "energy_above_hull_meV_per_atom": 81, "magnetic_order": "none"}, "notes_on_the_results": {"notes": ["The electrons' response keeps r²SCAN's own gap, which is about 8.1 eV on its k-mesh, though a mesh can miss the band edges. The cell is clamped, as above its acoustic resonances, so the part that a piezoelectric strain adds is left out.", "The product n³r is largest for about the same light and field as r.", "The remaining notes are on the crystal's structure and ground state.", "In a separate calculation of its elastic constants at 0 K, a strain lowered the structure's energy, so it came out mechanically unstable. These values are for it undistorted.", "The crystal lies 81 meV per atom above another structure of this formula, one from our own calculations in space group Pbca, whose strongest bonds, judged by their lengths, form layers."]}, "run_times": {"this_property": ["r²SCAN DFPT Raman tensors and χ⁽²⁾ with their ground state (3 atoms, 245 k-points, 486-point k-mesh for the density and further k-points of its own for the field's response): 7 s on 16 vCPUs (Intel Xeon).", "r²SCAN+rVV10 finite-difference Γ-point phonons with their ground state (3 atoms, 288 k-points): 17 s on 16 vCPUs (Intel Xeon).", "r²SCAN DFPT permittivity and Born charges with their ground state (3 atoms, 288 k-points, further k-points of its own for the field's response): 9 s on 4 vCPUs (Intel Xeon).", "Together these used 7.0 vCPU-minutes."]}}